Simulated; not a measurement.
{"formula": "Eu2VMoO6", "space_group": "P-1", "property": "band gap", "method": {"name": "HSE06, without phonons or spin–orbit coupling", "program": "dft", "known_error": "In our tests on 44 magnetic insulators of 3d metals, HSE06 missed the measured gap, mostly an edge of absorption, by 0.7 eV on average, and was usually too wide."}, "notes": ["Whether the gap is direct is judged in the zone of the magnetic cell, which is twice as large as the crystal's primitive cell and folds its bands.", "HSE06 with spin–orbit coupling isn't set up here for magnets.", "Spin–orbit coupling, which is left out, splits a partly filled f shell, and may change this gap markedly.", "An atomic sphere holds only a third to three quarters of a 4d or 5d ion's spin.", "The remaining notes are on the crystal's structure and ground state.", "r²SCAN can make the volume of a compound of divalent Eu 5% too small. It also binds trivalent Eu too weakly, by about 0.6 eV for each Eu atom beyond its usual error, in our test against measurement.", "r²SCAN+U can choose the wrong magnetic order, or give one to a crystal that really has none."], "caution": "Some of these results are doubtful; see the notes after them.", "structure": {"cell": {"a": 5.508, "b": 5.527, "c": 5.541, "alpha": 90.7, "beta": 118.69, "gamma": 119.62}, "sites": [["Eu", "2i", 0.4926, 0.7392, 0.2365], ["V", "1a", 0, 0, 0], ["Mo", "1g", 0, 0.5, 0.5], ["O", "2i", -0.0093, 0.2914, 0.1949], ["O", "2i", 0.08, 0.833, 0.3371], ["O", "2i", 0.5144, 0.7094, 0.8042]], "relaxed_in": "r²SCAN+U (U = 1 eV on V and 2.7 eV on Mo)", "starting_structure": "a calculated one from the Open Quantum Materials Database"}, "values": {"band_gap_eV": 0.18, "gap_type": "direct", "least_direct_gap_eV": 0.18, "band_gap_with_spin_orbit_eV": null, "sizes_of_the_largest_moments_within_atomic_spheres_μB": {"Eu": 6.37, "V": 1.43, "Mo": 1.01}}, "ground_state": {"method": "r²SCAN+U", "program": "dft", "energy_above_hull_meV_per_atom": 21, "band_gap_eV": 0.0, "magnetic_order": "antiferromagnetic"}, "notes_on_the_results": {"notes": ["Those differ slightly, which adds to the error of any difference between the runs, and can by itself fail a check.", "HSE06 can hold up moments and open a false gap in a compound of a 4d or 5d metal that is really a metal, as many ruthenates and molybdates are.", "The remaining notes are on the crystal's structure and ground state.", "One compound that might be among its lowest competing phases, Eu₄Mo₄O₁₁ (from the Materials Project, space group Pbam, with 76 atoms in its primitive cell), went uncalculated, so the energy above the hull may be too low.", "Its Eu has a moment of about 6 μB, which marks it as trivalent, or nearly so. The real trivalent ion has no moment in its ground state, since its orbital moment, which is left out here, cancels its spin. r²SCAN+U also puts its one empty majority-spin 4f level at or just above the Fermi level, which closes any real gap or makes it far too narrow.", "r²SCAN puts europium's filled 4f states too high, which often closes a gap. In that functional the crystal's electrons nearly fill whole bands, so the real one may well be a semiconductor."]}, "run_times": {"this_property": ["HSE06 single point with band energies, 3 runs (20 atoms, 64 k-points, bands at 7 k-points, spin-polarised): 36 to 93 min each on 16 vCPUs, summing to 2.9 h.", "PBEsol+U single point, 2 runs (20 atoms, 12 k-points, spin-polarised): 3.5 min each on 4 vCPUs (Intel Xeon).", "PBEsol+U search for the lowest filling of the orbitals (20 atoms, 12 k-points, spin-polarised, light settings): 4.5 min on 4 vCPUs (Intel Xeon).", "PBEsol+U single point, 3 runs (20 atoms, 12 k-points, spin-polarised): 17 to 20 s each on 4 vCPUs (Intel Xeon), summing to 55 s.", "HSE06 single point with band energies, with its SCF unconverged (20 atoms, 64 k-points, bands at 7 k-points, spin-polarised): 4.6 min on 16 vCPUs (Intel Xeon).", "Together these used 48 vCPU-hours."]}}